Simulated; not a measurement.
{"formula": "MgWPt6", "space_group": "P4/mmm", "property": "electric field gradients and quadrupole couplings", "method": {"name": "r²SCAN", "program": "dft", "known_error": "These runs use the DFT code's usual PAW data, as the ground state did."}, "notes": ["The gradients are for atoms at rest. Vzz is the tensor's principal value of largest size. A coupling is the size of eQVzz/h, for the isotope's tabulated quadrupole moment Q (Stone, IAEA, INDC(NDS)-0833, 2021). A site's number counts its element's sites in the structure's order.", "Spin–orbit coupling is left out, which can move the gradients at and beside W and Pt. In our tests it moved some heavy elements' by next to nothing, and Bi's in Bi₂Se₃ by over half.", "The gradients are those of the magnetic state, whose order, uneven filling of the orbitals or slight distortion can give a site a gradient or an asymmetry that the structure's symmetry forbids. Where it makes a site's atoms differ, the largest is given. An NQR line leaves out the hyperfine field of that order, which would split it."], "caution": "Some of these results are doubtful; see the notes after them.", "structure": {"cell": {"a": 3.942, "c": 7.853}, "sites": [["Mg", "1a", 0, 0, 0], ["W", "1b", 0, 0, 0.5], ["Pt", "1c", 0.5, 0.5, 0], ["Pt", "1d", 0.5, 0.5, 0.5], ["Pt", "4i", 0, 0.5, 0.2582]], "relaxed_in": "r²SCAN", "starting_structure": "a calculated one from the Open Quantum Materials Database"}, "values": {"sites": {"Mg": {"Vzz_1e21_V_per_m2": 0.34, "asymmetry": 0.0, "isotope": "25Mg", "quadrupole_coupling_size_MHz": 1.64, "highest_NQR_line_MHz": 0.492}, "W": {"Vzz_1e21_V_per_m2": 2.55, "asymmetry": 0.0}, "Pt1": {"Vzz_1e21_V_per_m2": -7.34, "asymmetry": 0.0, "Vzz_axis": "along c"}, "Pt2": {"Vzz_1e21_V_per_m2": -5.17, "asymmetry": 0.0, "Vzz_axis": "along c"}, "Pt3": {"Vzz_1e21_V_per_m2": -9.68, "asymmetry": 0.12, "Vzz_axis": "at right angles to c"}}}, "ground_state": {"method": "r²SCAN", "program": "dft", "energy_above_hull_meV_per_atom": 0, "magnetic_order": "antiferromagnetic", "kind_of_order_is_decided_in_this_method": false}, "notes_on_the_results": {"notes": ["By Löwdin's projections in the DFT code, Pt1's d orbitals hold 9.17 electrons, and dxy + dx²−y² − (dxz + dyz)/2 − dz² is +0.14, with z along the axis of Vzz; Pt2's d orbitals hold 8.92 electrons, and dxy + dx²−y² − (dxz + dyz)/2 − dz² is −0.09, with z along the axis of Vzz; Pt3's d orbitals hold 9.00 electrons, and dxy + dx²−y² − (dxz + dyz)/2 − dz² is −0.01, with z along the axis of Vzz. These counts move charge from anions to cations, so they compare only between sites with like neighbours, and to about 0.03 electron. A positive imbalance makes Vzz more positive, but uneven p orbitals, which aren't counted, often outweigh it.", "The gradient at Pt1, Pt2 and Pt3 is what is left of large parts that cancel.", "At Mg and W, a coarser mesh of k-points may change the gradient by up to a quarter, or by 0.04 × 10²¹ V/m² where it is small.", "We haven't compared a gradient at W, Pt1, Pt2 and Pt3 with measurement, so the known error doesn't cover it.", "The remaining notes are on the crystal's structure and ground state.", "The magnetic order is undecided, since the lowest states are too close to rank with confidence. DFT often gives a metal weak moments that the real one lacks, so this one's may not be real.", "We don't give the band gap with spin–orbit coupling, which is in doubt."]}, "run_times": {"this_property": ["r²SCAN single point with electric field gradients (16 atoms, 768 k-points, spin-polarised): 99 s on 16 vCPUs (Intel Xeon).", "r²SCAN single point with electric field gradients on a coarser k-mesh as a check (16 atoms, 392 k-points, spin-polarised): 6.3 min on 4 vCPUs (Intel Xeon).", "r²SCAN single point (16 atoms, 392 k-points, spin-polarised): 49 s on 16 vCPUs (AMD EPYC).", "Together these used 65 vCPU-minutes."]}}